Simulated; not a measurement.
{"material": "amorphous SiO₂/largely crystalline HfO₂ with an oxide layer of 75% Ge and 25% Pa", "family": "dipole layers between amorphous silica and largely crystalline hafnia", "design": {"dopant": "Pa", "codopant": "Ge", "share": 75}, "added_cations_1e14_per_cm2": {"Ge": 5.44, "Pa": 1.81}, "method": "Learned potentials made this structure. NEP89 quenched the two films, and PET-MAD relaxed them, and then, with every mass set to 25 u, melted the middle of the stack at 5000 K, held it at 3200 K for 4.5 ps, cooled it to 1400 K in 9 ps and then to 100 K, and relaxed it. r²SCAN at 500 eV (PAW, Γ point, dipole correction) then relaxed it for up to 12 steps, towards 0.12 eV/Å. Atoms tagged 0 stayed where the potentials put them, and those tagged 2 moved as one body. The undoped stacks' and crystalline oxides' values were calculated beforehand in the DFT code, with the same PAW files. A threshold shift is the vacuum step of a blank, which is the same stack with a layer of HfO₂, less this stack's.", "check_against_measurements": "This method missed its check: for six elements, differences between mean shifts were 0.32 V off, where 0.25 was allowed and predicting no change gives 0.44. That supports a large change's direction, and not its size. The other quantities are unchecked. No measured shift was compared for Ge. No measured shift was compared for Pa.", "limits": "There is no silicon channel, gate metal or fixed charge, and the layer was put at the interface by hand. The potentials have no explicit long-range electrostatics. PET-MAD's energies favour large dipoles more than r²SCAN's do, so it probably exaggerates differences between layers. The slab's free faces can set its gap. The melt's height is fixed by an assumed volume for each oxide, which the added thickness mostly repeats.", "note": "This is one small glass. Its step scatters from glass to glass by 0.6 to 1.2 V, depending on the layer, so only the mean of many is a prediction. A state's shares are as the DFT code divides it among the atoms, and another division would give other shares.", "zero_of_the_shifts": "The blank only adds HfO₂ to HfO₂, which should shift nothing, yet its vacuum step lies 0.26 ± 0.05 V from that of the stack with no layer, for an unknown cause. So the zero of these shifts is unsure by about that much, and those from the blank were mostly more negative than the measured ones. This layer's mean shift is negative from the blank and positive from the stack with no layer, so the calculation doesn't show which way it moves a threshold.", "threshold_shift_of_all_cells_V": {"mean": -0.126, "standard_error": 0.066, "cells": 125, "mean_from_the_stack_with_no_layer": 0.135}, "r2SCAN": {"vacuum_step_hafnia_less_silica_eV": -1.218, "slab_gap_eV": 3.224, "highest_filled_state_shares": {"O": 0.93, "Si": 0.0, "Hf": 0.07, "Ge": 0.0, "Pa": 0.0}, "lowest_empty_state_shares": {"O": 0.11, "Si": 0.0, "Hf": 0.01, "Ge": 0.0, "Pa": 0.87}, "threshold_shift_V": -0.048, "largest_force_left_eV_per_angstrom": 0.109, "dopants": {"Ge": {"effective_coordination_number": 4.52, "oxygen_bond_angstrom": 1.798, "share_of_its_oxygens_on_Si": 0.25, "share_of_its_oxygens_on_Hf": 0.54}, "Pa": {"effective_coordination_number": 4.81, "oxygen_bond_angstrom": 2.15, "share_of_its_oxygens_on_Si": 0.0, "share_of_its_oxygens_on_Hf": 0.44}}, "Si_O_Si_bridges": 44, "oxygens_on_one_Si": 8, "O_O_bonds": 0}, "structure_from_the_learned_potentials": {"cell_angstrom": [10.5, 10.5, 29.0], "elements": "O O Si O O O O O O Si Si O Si Si Si O O O Si O O O Si O O O Si Si O O Si O O O Si O Si O O Si O O O O O Si O Si O Si Si O O Si Si Si O O O O O Si O O O O Si Si O O O O Hf O O Hf Hf O O Hf O O O Hf O O O O O O O O O Hf O O O Hf Hf O O Hf O Hf O O Hf O Hf O Hf O O O Hf O Hf Hf O O O O O Hf Hf O Hf Hf Hf Hf O O O O O O Hf O O O O Hf O O O O Ge O Ge O Ge O O O O O Pa Pa O Ge O Ge Ge O O O O O O", "tags": "0111101110000010111110111110000101101110001000100110001101101110110101012112212111112221121122221122211112222121211112222211211211111122112222221111111111111111111111111", "positions_angstrom": [[4.499, 5.243, 7.948], [1.692, 2.745, 9.922], [6.368, 3.611, 10.774], [7.202, 4.859, 11.257], [2.422, 9.595, 12.236], [5.368, 9.921, 7.778], [5.869, 2.882, 12.121], [8.997, 0.602, 9.774], [9.074, 8.448, 9.23], [0.792, 3.009, 8.599], [7.914, 2.068, 6.324], [8.447, 5.785, 8.458], [2.76, 0.124, 5.584], [0.438, 2.083, 5.814], [9.24, 6.82, 9.462], [2.792, 8.955, 5.171], [4.317, 2.378, 14.143], [0.31, 6.459, 9.345], [1.491, 6.086, 10.379], [3.804, 6.999, 15.927], [0.726, 9.728, 10.155], [0.823, 3.657, 5.429], [5.232, 7.513, 11.726], [5.905, 0.727, 9.809], [9.189, 9.408, 11.757], [7.253, 2.79, 9.672], [1.672, 3.365, 11.459], [3.788, 9.513, 7.972], [1.086, 4.467, 7.88], [6.609, 2.054, 5.319], [2.963, 7.455, 6.001], [4.92, 6.609, 10.406], [4.731, 3.863, 5.694], [4.411, 0.83, 11.965], [4.33, 5.375, 9.529], [4.02, 1.155, 5.166], [4.404, 2.348, 12.548], [0.533, 2.937, 17.732], [1.985, 7.508, 10.951], [8.201, 5.135, 7.001], [9.337, 1.757, 5.571], [6.716, 5.608, 6.432], [1.082, 4.9, 11.442], [8.079, 3.522, 7.028], [2.84, 0.066, 7.203], [6.01, 0.874, 8.194], [5.008, 4.016, 10.032], [5.057, 2.26, 5.852], [9.622, 5.495, 6.23], [8.724, 2.186, 10.008], [5.667, 0.074, 11.274], [3.342, 8.028, 7.478], [1.396, 0.926, 5.124], [5.08, 5.308, 6.419], [2.13, 9.113, 10.687], [7.846, 6.056, 12.095], [7.493, 1.018, 7.515], [0.788, 2.5, 12.538], [6.628, 7.083, 12.392], [1.676, 6.366, 6.018], [2.75, 5.405, 9.679], [8.268, 10.024, 12.937], [9.788, 3.071, 9.209], [4.261, 6.503, 5.621], [3.248, 9.516, 9.553], [8.882, 6.657, 11.016], [0.707, 5.04, 6.368], [9.608, 9.657, 10.21], [0.707, 1.94, 7.396], [3.189, 3.254, 11.983], [5.08, 1.998, 7.465], [6.98, 0.201, 12.215], [9.005, 4.707, 22.337], [5.632, 9.922, 20.253], [10.467, 8.52, 18.896], [3.753, 2.12, 23.443], [7.253, 2.121, 23.445], [6.514, 1.092, 15.464], [5.502, 6.07, 23.818], [7.716, 8.478, 15.986], [2.412, 9.957, 20.079], [5.808, 8.516, 16.229], [9.606, 4.664, 19.936], [0.119, 6.534, 19.723], [0.249, 8.844, 22.061], [9.006, 3.265, 23.867], [3.753, 8.843, 22.058], [8.935, 3.11, 14.396], [8.325, 6.534, 16.214], [3.757, 6.121, 21.859], [3.783, 5.129, 18.05], [4.917, 2.947, 16.812], [7.247, 8.842, 22.06], [8.998, 9.956, 22.344], [7.251, 6.123, 21.859], [8.999, 0.821, 23.817], [1.816, 4.829, 20.223], [3.77, 6.253, 19.715], [5.501, 9.96, 22.347], [7.258, 3.593, 22.051], [2.002, 3.263, 23.861], [9.319, 10.223, 18.329], [7.941, 1.269, 17.973], [4.491, 1.29, 15.757], [7.388, 3.658, 19.148], [0.254, 6.124, 21.858], [5.506, 4.709, 22.336], [5.502, 0.824, 23.824], [0.25, 7.366, 23.447], [8.47, 10.015, 20.176], [3.752, 7.367, 23.447], [5.158, 4.839, 20.304], [8.997, 8.511, 23.872], [8.481, 6.847, 19.478], [0.532, 3.256, 19.696], [4.253, 10.361, 17.545], [8.3, 5.194, 18.094], [0.252, 2.12, 23.441], [2.001, 6.068, 23.814], [3.756, 3.592, 22.049], [2.001, 0.821, 23.814], [0.249, 0.872, 21.858], [5.282, 7.468, 19.411], [7.592, 1.772, 19.899], [7.248, 7.367, 23.448], [6.327, 5.309, 17.558], [5.382, 3.814, 18.651], [2.001, 9.955, 22.342], [8.24, 1.663, 15.93], [7.044, 8.292, 19.786], [6.631, 4.83, 14.872], [0.132, 5.864, 17.849], [2.617, 2.032, 19.078], [2.44, 8.424, 17.305], [3.759, 0.872, 21.86], [2.001, 8.51, 23.87], [4.109, 0.53, 19.532], [9.555, 1.954, 19.912], [7.249, 0.873, 21.861], [0.254, 3.593, 22.047], [5.498, 8.514, 23.876], [2.005, 4.707, 22.336], [9.002, 6.07, 23.816], [5.504, 3.267, 23.862], [2.808, 4.73, 15.342], [9.019, 10.252, 16.276], [8.562, 4.965, 15.048], [9.128, 0.737, 13.703], [1.669, 9.012, 18.796], [5.342, 9.012, 11.164], [9.629, 2.31, 13.02], [3.685, 9.636, 14.902], [1.677, 7.678, 14.378], [0.864, 0.137, 17.994], [2.033, 7.388, 19.672], [7.921, 8.965, 14.072], [1.455, 6.234, 15.996], [4.837, 5.043, 15.776], [4.145, 7.445, 12.948], [4.068, 8.739, 16.467], [5.487, 1.994, 19.585], [2.941, 8.588, 13.591], [1.725, 1.666, 17.574], [10.424, 5.271, 15.184], [8.747, 2.542, 11.58], [8.647, 5.697, 13.418], [2.511, 1.542, 16.089], [7.759, 8.885, 18.017], [8.465, 3.833, 16.576]]}, "structure_after_r2SCAN": {"cell_angstrom": [10.5, 10.5, 29.0], "elements": "O O Si O O O O O O Si Si O Si Si Si O O O Si O O O Si O O O Si Si O O Si O O O Si O Si O O Si O O O O O Si O Si O Si Si O O Si Si Si O O O O O Si O O O O Si Si O O O O Hf O O Hf Hf O O Hf O O O Hf O O O O O O O O O Hf O O O Hf Hf O O Hf O Hf O O Hf O Hf O Hf O O O Hf O Hf Hf O O O O O Hf Hf O Hf Hf Hf Hf O O O O O O Hf O O O O Hf O O O O Ge O Ge O Ge O O O O O Pa Pa O Ge O Ge Ge O O O O O O", "tags": "0111101110000010111110111110000101101110001000100110001101101110110101012112212111112221121122221122211112222121211112222211211211111122112222221111111111111111111111111", "positions_angstrom": [[4.499, 5.243, 7.948], [1.741, 2.733, 9.88], [6.476, 3.563, 10.729], [7.442, 4.702, 11.239], [2.408, 9.65, 12.18], [5.368, 9.921, 7.778], [5.981, 2.772, 12.031], [9.097, 0.563, 9.578], [9.238, 8.415, 9.101], [0.792, 3.009, 8.599], [7.914, 2.068, 6.324], [8.447, 5.785, 8.458], [2.76, 0.124, 5.584], [0.438, 2.083, 5.814], [9.227, 6.808, 9.473], [2.792, 8.955, 5.171], [4.526, 2.284, 14.093], [0.249, 6.276, 9.548], [1.541, 6.031, 10.469], [3.993, 6.919, 15.735], [0.85, 9.746, 9.986], [0.823, 3.657, 5.429], [5.305, 7.457, 11.69], [5.969, 0.694, 9.804], [9.384, 9.446, 11.618], [7.311, 2.724, 9.613], [1.813, 3.281, 11.433], [3.788, 9.513, 7.972], [1.086, 4.467, 7.88], [6.609, 2.054, 5.319], [2.963, 7.455, 6.001], [4.988, 6.63, 10.33], [4.731, 3.863, 5.694], [4.574, 0.665, 11.999], [4.378, 5.373, 9.525], [4.02, 1.155, 5.166], [4.547, 2.209, 12.504], [0.668, 2.689, 17.748], [1.984, 7.508, 10.94], [8.201, 5.135, 7.001], [9.337, 1.757, 5.571], [6.716, 5.608, 6.432], [1.254, 4.824, 11.555], [8.079, 3.522, 7.028], [2.84, 0.066, 7.203], [6.01, 0.874, 8.194], [5.124, 4.054, 10.033], [5.057, 2.26, 5.852], [9.622, 5.495, 6.23], [8.78, 2.114, 9.926], [5.85, -0.005, 11.258], [3.342, 8.028, 7.478], [1.396, 0.926, 5.124], [5.08, 5.308, 6.419], [2.18, 9.104, 10.646], [7.872, 5.988, 12.086], [7.493, 1.018, 7.515], [0.954, 2.351, 12.468], [6.514, 6.773, 12.503], [1.676, 6.366, 6.018], [2.799, 5.385, 9.723], [8.456, 9.96, 12.833], [9.807, 3.1, 9.206], [4.261, 6.503, 5.621], [3.364, 9.477, 9.577], [8.638, 6.85, 10.962], [0.707, 5.04, 6.368], [9.738, 9.651, 10.052], [0.707, 1.94, 7.396], [3.334, 3.092, 11.908], [5.08, 1.998, 7.465], [7.172, 0.197, 12.172], [9.342, 4.614, 22.213], [5.969, 9.831, 20.122], [10.785, 8.373, 18.81], [4.091, 2.027, 23.319], [7.591, 2.028, 23.321], [6.798, 1.03, 15.477], [5.84, 5.977, 23.694], [7.932, 8.334, 15.8], [2.728, 9.856, 19.97], [6.016, 8.37, 16.052], [9.944, 4.595, 19.767], [0.466, 6.406, 19.574], [0.587, 8.751, 21.937], [9.343, 3.172, 23.743], [4.09, 8.75, 21.934], [9.134, 3.038, 14.257], [8.612, 6.442, 16.061], [4.095, 6.028, 21.735], [4.142, 5.078, 17.906], [5.187, 2.919, 16.714], [7.585, 8.749, 21.936], [9.335, 9.863, 22.22], [7.589, 6.03, 21.735], [9.336, 0.728, 23.693], [2.132, 4.706, 20.098], [4.088, 6.146, 19.598], [5.838, 9.866, 22.223], [7.595, 3.5, 21.927], [2.34, 3.17, 23.737], [9.586, 9.946, 18.084], [8.514, 1.184, 17.856], [4.745, 1.252, 15.722], [7.712, 3.506, 18.966], [0.591, 6.031, 21.734], [5.843, 4.616, 22.212], [5.839, 0.732, 23.7], [0.587, 7.273, 23.323], [8.798, 9.944, 19.986], [4.089, 7.274, 23.323], [5.482, 4.739, 20.182], [9.335, 8.418, 23.748], [8.805, 6.747, 19.35], [0.801, 3.11, 19.696], [4.537, 10.269, 17.422], [8.629, 5.057, 17.98], [0.589, 2.027, 23.317], [2.338, 5.974, 23.69], [4.093, 3.498, 21.925], [2.339, 0.728, 23.69], [0.587, 0.78, 21.734], [5.589, 7.369, 19.305], [7.914, 1.579, 19.764], [7.585, 7.274, 23.324], [6.654, 5.224, 17.443], [5.74, 3.707, 18.552], [2.338, 9.862, 22.218], [8.565, 1.556, 15.8], [7.355, 8.159, 19.675], [6.892, 4.729, 14.791], [0.482, 5.799, 17.674], [2.904, 1.908, 18.989], [2.732, 8.315, 17.212], [4.096, 0.78, 21.736], [2.338, 8.417, 23.746], [4.424, 0.428, 19.422], [9.698, 2.097, 20.193], [7.586, 0.78, 21.737], [0.591, 3.5, 21.923], [5.836, 8.421, 23.752], [2.342, 4.614, 22.212], [9.339, 5.976, 23.692], [5.841, 3.174, 23.738], [3.094, 4.647, 15.264], [9.242, 10.024, 16.079], [8.819, 4.882, 14.92], [9.32, 0.636, 13.663], [1.977, 8.898, 18.704], [5.676, 8.912, 11.13], [9.798, 2.189, 12.913], [3.869, 9.606, 14.801], [1.759, 7.738, 14.334], [1.143, -0.025, 17.888], [2.369, 7.289, 19.582], [8.087, 8.819, 13.874], [1.733, 6.124, 15.804], [5.136, 5.02, 15.736], [4.117, 7.519, 12.787], [4.295, 8.656, 16.316], [5.799, 1.883, 19.452], [2.99, 8.656, 13.513], [1.956, 1.536, 17.523], [10.687, 5.184, 15.009], [8.862, 2.341, 11.51], [8.838, 5.677, 13.307], [2.757, 1.505, 16.04], [7.968, 8.708, 17.857], [8.787, 3.739, 16.445]]}, "run_times": ["melt and quench of 2 cells with the learned potential PET-MAD, 64 runs (169 atoms): 3,075 to 6,263 s each on 4 vCPUs (AMD EPYC, Intel Xeon).", "r²SCAN relaxation, 128 runs (169 atoms): 196 to 2,552 s each on 16 vCPUs (AMD EPYC, Intel Xeon).", "HSE06 single point, 4 runs (169 atoms): 433 to 587 s each on 16 vCPUs (AMD EPYC)."]}